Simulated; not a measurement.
{"formula": "C12H8Cu3N14O6", "space_group": "P-1", "property": "electric field gradients and quadrupole couplings", "method": {"name": "r²SCAN+rVV10", "program": "dft", "known_error": "In our tests on 74 crystals, none a known magnet or with a U, 83 quadrupole couplings lay typically 10% from the measured ones, but small ones can be far off, and in four salts with nearly degenerate d orbitals Fe's Mössbauer splittings were mostly 1.6 to 3 times too large."}, "notes": ["The gradients are for atoms at rest. Vzz is the tensor's principal value of largest size. A coupling is the size of eQVzz/h, for the isotope's tabulated quadrupole moment Q (Stone, IAEA, INDC(NDS)-0833, 2021). A site's number counts its element's sites in the structure's order.", "The gradients are those of the magnetic state, whose order, uneven filling of the orbitals or slight distortion can give a site a gradient or an asymmetry that the structure's symmetry forbids. Where it makes a site's atoms differ, the largest is given. An NQR line leaves out the hyperfine field of that order, which would split it.", "Our tests had no ²H, and no ¹⁴N in a molecule. Where water or a CH₃, NH₃ or NH₄ group turns, a measured coupling is an average, and can be far smaller.", "The remaining notes are on the crystal's structure and ground state.", "r²SCAN makes azides too stable beside N₂. So an azide can seem stable though the real one would release energy by giving off N₂.", "Without a U, the gap in r²SCAN+rVV10 of a compound with moments on an open d shell can be several times too narrow.", "r²SCAN+rVV10 can choose the wrong magnetic order, or give one to a crystal that really has none."], "caution": "The crystal's structure or ground state is in some doubt; see the notes after the results.", "structure": {"cell": {"a": 5.18, "b": 10.263, "c": 10.386, "alpha": 115.98, "beta": 102.43, "gamma": 93.64}, "sites": [["Cu", "1a", 0, 0, 0], ["Cu", "2i", 0.4866, 0.8026, 0.9033], ["C", "2i", 0.0583, 0.344, 0.2589], ["C", "2i", 0.031, 0.2593, 0.5378], ["C", "2i", 0.0478, 0.5143, 0.7053], ["C", "2i", 0.0816, 0.6142, 0.4228], ["C", "2i", 0.2709, 0.2623, 0.6307], ["C", "2i", 0.3916, 0.3898, 0.7593], ["O", "2i", 0.1129, 0.7763, 0.7987], ["O", "2i", 0.3045, 0.3519, 0.2933], ["O", "2i", 0.4058, 0.6287, 0.922], ["N", "2i", 0.035, 0.6868, 0.1095], ["N", "2i", 0.0611, 0.2272, 0.9161], ["N", "2i", 0.1684, 0.1349, 0.9392], ["N", "2i", 0.2812, 0.5121, 0.7939], ["N", "2i", 0.371, 0.0249, 0.1181], ["N", "2i", 0.4079, 0.028, 0.2387], ["N", "2i", 0.4441, 0.0258, 0.3501], ["H", "2i", 0.0655, 0.8396, 0.5642], ["H", "2i", 0.2691, 0.6107, 0.491], ["H", "2i", 0.3668, 0.1667, 0.6047], ["H", "2i", 0.4259, 0.5984, 0.1598]], "relaxed_in": "r²SCAN+rVV10", "starting_structure": "a measured one from the Crystallography Open Database"}, "values": {"sites": {"Cu1": {"Vzz_1e21_V_per_m2": -9.48, "asymmetry": 0.13, "Vzz_axis": "at 86° to its shortest bond (to N)", "isotope": "63Cu", "quadrupole_coupling_size_MHz": 50.4, "highest_NQR_line_MHz": 25.3}, "Cu2": {"Vzz_1e21_V_per_m2": -10.7, "asymmetry": 0.16, "Vzz_axis": "at 89° to its shortest bond (to O)", "isotope": "63Cu", "quadrupole_coupling_size_MHz": 57.0, "highest_NQR_line_MHz": 28.6}, "C1": {"Vzz_1e21_V_per_m2": 3.07, "asymmetry": 0.38}, "C2": {"Vzz_1e21_V_per_m2": 3.66, "asymmetry": 0.08}, "C3": {"Vzz_1e21_V_per_m2": -2.52, "asymmetry": 0.14}, "C4": {"Vzz_1e21_V_per_m2": 3.26, "asymmetry": 0.31}, "C5": {"Vzz_1e21_V_per_m2": 3.46, "asymmetry": 0.22}, "C6": {"Vzz_1e21_V_per_m2": -3.44, "asymmetry": 0.32}, "O1": {"Vzz_1e21_V_per_m2": 10.7, "asymmetry": 0.7, "isotope": "17O", "quadrupole_coupling_size_MHz": 6.6, "highest_NQR_line_MHz": 1.83}, "O2": {"Vzz_1e21_V_per_m2": -14.5, "asymmetry": 0.23, "isotope": "17O", "quadrupole_coupling_size_MHz": 8.98, "highest_NQR_line_MHz": 2.67}, "O3": {"Vzz_1e21_V_per_m2": 25.6, "asymmetry": 0.52, "isotope": "17O", "quadrupole_coupling_size_MHz": 15.8, "highest_NQR_line_MHz": 4.53}, "N1": {"Vzz_1e21_V_per_m2": 1.91, "asymmetry": 0.53, "isotope": "14N", "quadrupole_coupling_size_MHz": 0.943, "highest_NQR_line_MHz": 0.832}, "N2": {"Vzz_1e21_V_per_m2": -0.75, "asymmetry": 0.3, "isotope": "14N", "quadrupole_coupling_size_MHz": 0.37, "highest_NQR_line_MHz": 0.306}, "N3": {"Vzz_1e21_V_per_m2": 7.35, "asymmetry": 0.24, "isotope": "14N", "quadrupole_coupling_size_MHz": 3.63, "highest_NQR_line_MHz": 2.94}, "N4": {"Vzz_1e21_V_per_m2": 4.86, "asymmetry": 0.42, "isotope": "14N", "quadrupole_coupling_size_MHz": 2.4, "highest_NQR_line_MHz": 2.05}, "N5": {"Vzz_1e21_V_per_m2": 7.37, "asymmetry": 0.24, "isotope": "14N", "quadrupole_coupling_size_MHz": 3.64, "highest_NQR_line_MHz": 2.95}, "N6": {"Vzz_1e21_V_per_m2": -0.81, "asymmetry": 0.41, "isotope": "14N", "quadrupole_coupling_size_MHz": 0.398, "highest_NQR_line_MHz": 0.339}, "N7": {"Vzz_1e21_V_per_m2": 1.89, "asymmetry": 0.57, "isotope": "14N", "quadrupole_coupling_size_MHz": 0.932, "highest_NQR_line_MHz": 0.832}, "H1": {"Vzz_1e21_V_per_m2": 2.87, "asymmetry": 0.06, "isotope": "2H", "quadrupole_coupling_size_MHz": 0.199, "highest_NQR_line_MHz": 0.152}, "H2": {"Vzz_1e21_V_per_m2": 2.76, "asymmetry": 0.05, "isotope": "2H", "quadrupole_coupling_size_MHz": 0.19, "highest_NQR_line_MHz": 0.145}, "H3": {"Vzz_1e21_V_per_m2": 2.78, "asymmetry": 0.06, "isotope": "2H", "quadrupole_coupling_size_MHz": 0.192, "highest_NQR_line_MHz": 0.147}, "H4": {"Vzz_1e21_V_per_m2": 2.73, "asymmetry": 0.09, "isotope": "2H", "quadrupole_coupling_size_MHz": 0.189, "highest_NQR_line_MHz": 0.146}}}, "ground_state": {"method": "r²SCAN+rVV10", "program": "dft", "energy_above_hull_meV_per_atom": 440, "magnetic_order": "ferromagnetic", "kind_of_order_is_decided_in_this_method": false}, "notes_on_the_results": {"notes": ["By Löwdin's projections, Cu1's d orbitals hold 9.36 electrons, and dxy + dx²−y² − (dxz + dyz)/2 − dz² is −0.52, with z along the axis of Vzz; Cu2's d orbitals hold 9.32 electrons, and dxy + dx²−y² − (dxz + dyz)/2 − dz² is −0.56, with z along the axis of Vzz. These counts move charge from anions to cations, so they compare only between sites with like neighbours, and to about 0.03 electron. A positive imbalance makes Vzz more positive, but uneven p orbitals, which aren't counted, often outweigh it.", "The remaining notes are on the crystal's structure and ground state.", "Its volume ends 6% smaller than in the measured structure from which it began. The calculation leaves out thermal and zero-point expansion.", "The magnetic order is undecided, since the lowest states are too close to rank with confidence.", "The gap depends on the order: in r²SCAN+rVV10 and on the same k-points, another state, with opposed spins and no net moment, has a gap that is 0.06 eV wider."]}, "run_times": {"this_property": ["r²SCAN+rVV10 single point with electric field gradients (43 atoms, 96 k-points, spin-polarised): 62 s on 16 vCPUs (AMD EPYC).", "r²SCAN+rVV10 single point (43 atoms, 96 k-points, spin-polarised): 2.4 min on 16 vCPUs (Intel Xeon).", "Together these used 55 vCPU-minutes."]}}